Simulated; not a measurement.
{"formula": "Gd3Ga5O12", "space_group": "Ia-3d", "property": "relaxed structure and ground state", "method": {"name": "PBE+D3", "program": "dft", "in_general": "The crystal is relaxed with density functional theory in a plane-wave PAW code, using PBE+D3, with spin. That is PBE, a GGA functional, with the D3(BJ) correction for dispersion forces. DFT starts from a learned potential's guess (PET-MAD or PET-OMat) where that lies near the starting structure, and from the starting structure too where the guess goes far. A few collinear magnetic orders are tried wherever a moment survives, and the relaxation keeps the starting symmetry unless such an order lowers it. All this is at 0 K, for perfectly ordered crystals, without zero-point energy, spin–orbit coupling or a Hubbard U."}, "structure": {"cell": {"a": 12.427}, "sites": [["Gd", "24c", 0.125, 0, 0.25], ["Ga", "16a", 0, 0, 0], ["Ga", "24d", 0.375, 0, 0.25], ["O", "96h", 0.0281, 0.0549, 0.6496]], "relaxed_in": "PBE+D3", "starting_structure": "a measured one from the Crystallography Open Database", "before_relaxation": {"space_group": "Ia-3d", "cell": {"a": 12.383}, "sites": [["Gd", "24c", 0.125, 0, 0.25], ["Ga", "16a", 0, 0, 0], ["Ga", "24d", 0.375, 0, 0.25], ["O", "96h", 0.0289, 0.0542, 0.6494]]}}, "values": {"volume_Å3_per_atom": 11.99, "density_g_per_cm3": 7.01, "formation_energy_eV_per_atom": -2.574, "band_gap_eV": 3.28, "least_direct_gap_eV": 3.28, "magnetic_order": "antiferromagnetic", "net_spin_moment_μB_per_formula_unit": 0.0, "largest_atomic_spin_moment_μB": 6.83}, "measured": ["Measured at an unlisted temperature: a = 12.383 Å (Sawada, Journal of Solid State Chemistry, 1997; COD 9013458). The relaxed volume is 1.1% larger. In the measured cell, the relaxed fractional coordinates put every atom within 0.02 Å of its measured place."], "notes_on_the_results": {"notes": ["Relaxed Gd₃Ga₅O₁₂: space group Ia-3d, 80 atoms in the primitive cell, 11.99 Å³ per atom, 7.01 g/cm³", "Neighbours: Gd has 8 O (4 at 2.38 and 4 at 2.47 Å). Ga1 has 6 O at 2.01 Å [GaO₆ octahedron, angles 85 to 95°]. Ga2 has 4 O at 1.86 Å [GaO₄ tetrahedron, angles 99 to 115°]. O has 2 Ga at 1.86 and 2.01 Å (127° apart) and 2 Gd at 2.38 and 2.47 Å. The shortest Gd–Ga distance is 3.11 Å, Ga–Ga 3.47 Å and Gd–Gd 3.80 Å.", "Formation energy: −2.574 eV per atom, from hcp Gd (space group P6_3/mmc, antiferromagnetic in PBE+D3, unlike the real metal), α-Ga (space group Cmce) and O₂ molecules.", "Magnetism: undecided, since the lowest states are too close to rank with confidence. One has a net moment of 7.0 μB per formula unit, and the results here are for another, which is antiferromagnetic, with no net moment. Spins are opposed in 2/3 of the Gd–Gd pairs at 3.80 Å. The moments within atomic spheres, whose radii are about 0.4 of each atom's shortest bond and so grow with it, are Gd ±6.83 μB.", "This is the lowest state found from 23 collinear starts. On the structure relaxed from parallel spins, rougher runs with fewer k-points give the states these energies in meV per Gd, by the share of Gd–Gd pairs that are opposed: this order (2/3 at 3.80 Å, 1/3 at 5.81 Å and 2/3 at 6.21 Å), −1.0; 2/3 at 3.80 Å, 1/3 at 5.81 Å and all at 6.21 Å, −1.0; 2/3 at 3.80 Å, 5/12 at 5.81 Å and 2/3 at 6.21 Å, −1.0; 2/3 at 3.80 Å, 2/3 at 5.81 Å and none at 6.21 Å, −1.0; parallel, 0. With the full k-points, and relaxed only where that promised a gain, this state lies 1.0 meV per Gd below parallel spins. Relaxing this order promised next to no gain, so its structure is the one to which the parallel start relaxed. The gap depends on the order: in PBE+D3 and on the same k-points, the other state, with a net moment of 7.0 μB per formula unit, has a gap that is 0.07 eV narrower. The list leaves out further states, from −1.0 up.", "Band gap (PBE+D3): 3.28 eV, direct, at Γ."]}, "run_times": {"this_calculation": ["The learned potential PET-OMat, first guess at the structure, which DFT may not use (80 atoms): 6 s on 4 vCPUs (AMD EPYC).", "PBE+D3 single point, 21 runs (spin-polarised): from 24 s (80 atoms, 2×2×2 k-mesh, light settings) to 4.8 min (80 atoms, 4×4×4 k-mesh) on 16 vCPUs, summing to 37 min.", "PBE+D3 single point, 8 runs (80 atoms, 2×2×2 k-mesh, spin-polarised, light settings): 1.8 to 3.2 min each on 4 vCPUs, summing to 21 min.", "PBE+D3 relaxation (80 atoms, 3×3×3 k-mesh, spin-polarised, 5 steps): 3.5 min on 16 vCPUs (Intel Xeon).", "PBE+D3 single point with band energies, 2 runs (80 atoms, 4×4×4 k-mesh, spin-polarised): 6.2 min (bands at 9 k-points) and 6.4 min (bands at 14 k-points) on 16 vCPUs (AMD EPYC).", "s-dftd3, D3 dispersion energies at several volumes (80 atoms): 2 s on 4 vCPUs (AMD EPYC).", "Together these used 15 vCPU-hours."]}}